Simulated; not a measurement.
{"formula": "CaSc3(BO3)4", "space_group": "R32", "property": "magnetic moments under pressure", "method": {"name": "r²SCAN, from cells of slightly less and more volume with the shape and atoms relaxed, at 0 K", "program": "dft", "known_error": "In our tests of r²SCAN on three strongly magnetic metals, the net moment's fall with pressure was within 12% of the measured one in two of them, but three times too small in YFe₂, and in 29 crystals whose d ln m/d ln V was 1 or more, another meta-GGA found no magnetic order in half, and typically differed by a factor of two in the rest."}, "notes": ["The remaining notes are on the crystal's structure and ground state.", "Without a U, r²SCAN can turn an insulating oxide or halide with moments into a metal.", "r²SCAN can give a metal moments that are too large, or that the real one lacks, and can choose the wrong order."], "caution": "The crystal's structure or ground state is in some doubt; see the notes after the results.", "values": {"log_moment_slope_with_log_volume": 0.19, "hydrostatic_bulk_modulus_GPa": 134}, "structure": {"cell": {"a": 9.787, "c": 7.964}, "sites": [["Ca", "3a", 0, 0, 0], ["Sc", "9d", 0.5478, 0, 0], ["B", "3b", 0, 0, 0.5], ["B", "9e", 0.4501, 0, 0.5], ["O", "9e", 0.5906, 0, 0.5], ["O", "9e", 0.86, 0, 0.5], ["O", "18f", 0.0199, 0.2119, 0.1825]], "relaxed_in": "r²SCAN", "starting_structure": "a calculated one from the Alexandria database"}, "ground_state": {"method": "r²SCAN", "program": "dft", "energy_above_hull_meV_per_atom": 54, "magnetic_order": "ferromagnetic", "kind_of_order_is_decided_in_this_method": false}, "notes_on_the_results": {"notes": ["With 2% less and more volume (steps of 0.02 in ln V), and the shape and atoms relaxed, in the same magnetic order, the pressure changes by +2.79 and −2.57 GPa, which is a bulk modulus of 134 GPa. Each 1% of volume changes a by 0.19% and c by 0.62%.", "The integral of the spin density's size, which is 0.06 μB per atom, changes by −0.37% when squeezed and by +0.39% when stretched, so d ln m/d ln V is 0.19. The net moment doesn't change.", "The remaining notes are on the crystal's structure and ground state.", "The magnetic order is undecided, since the lowest states are too close to rank with confidence.", "The ground state's Fermi level lies about 0.2 eV below a gap of about 5.0 eV, with 1 hole between them for every 20 atoms. A functional without exact exchange, or a high symmetry, can spread out a carrier that the real crystal traps."]}, "run_times": {"this_property": ["r²SCAN relaxation in a fixed cell, 5 runs (20 atoms, 448 k-points, spin-polarised): from 30 s (2 steps) to 53 s (4 steps) on 16 vCPUs (AMD EPYC), summing to 3.5 min."]}}